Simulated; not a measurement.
{"title": "BH₃(g) + H* → BH₂* + H₂(g), at a surface Si atom on H-covered Si₀.₇₅Ge₀.₂₅(001)-2×1, strained to the lattice of Si (−1.0%)", "sort": "exchange with a surface group", "process": "epitaxy on Si₀.₇₅Ge₀.₂₅ from the vapour, or its doping, pretreatment or contamination", "equation": "BH₃(g) + H* → BH₂* + H₂(g)", "surface": "H-covered Si₀.₇₅Ge₀.₂₅(001)-2×1, strained to the lattice of Si (−1.0%): rows of dimers, eight to a cell. Each dangling bond bears H. The site is a surface Si atom. In the equation, * marks a group on the surface.", "molecules": ["borane"], "series": [{"series": "exchange with a surface group, as the crystal changes (reaction: BH₃(g) + H* → BH₂* + H₂(g); face: (001)-2×1; cover of the other sites: H; strain: that of growth on Si; at a surface Si atom)", "what_changes": "the crystal", "here": "Si₀.₇₅Ge₀.₂₅"}, {"series": "exchange with a surface group, as the reaction changes (crystal: Si₀.₇₅Ge₀.₂₅; face: (001)-2×1; cover of the other sites: H; strain: that of growth on Si; at a surface Si atom)", "what_changes": "the reaction", "here": "BH₃(g) + H* → BH₂* + H₂(g)"}], "method": {"slab": "The slab has 7 atomic layers, and was built, before its strain, at the weighted mean of the r²SCAN+rVV10 lattice constants of Si and Ge. Its atoms are in one fixed random arrangement, apart from the site's, and other arrangements would give other values. Its lowest two layers are held, as is the underside's ending of H. The top's reconstruction and cover were chosen, and weren't tested against others. For this record DFT relaxed all but the 64 held atoms of the slab's 160 (Ge₂₇Si₈₅H₄₈), in a periodic cell of 15.37 by 15.37 Å at 90° (2.36 nm²) that is 25 Å high.", "dft": "Plane-wave PAW DFT in our DFT code, with a cutoff of 510 eV (around which the plane waves fade out), the single k-point (0.25, 0.25), Gaussian smearing of 0.02 eV and a dipole correction. Each gas is one molecule in a box, at the same cutoff. Structures were converged on r²SCAN+rVV10's own forces, to 0.03 eV/Å unless a doubt says otherwise, by our optimiser, in which a learned potential only chooses the next point. Each energy is then a single point with a search for lower electronic states, magnetic ones included. The values in HSE06-D3(BJ), rev-vdW-DF2, RPBE and ωB97M-V are such single points on r²SCAN+rVV10's structures, and not those methods' own minima or saddles. RPBE has no dispersion term, so can put a state that dispersion binds, as it does a large adsorbed molecule, far too high.", "search": "Paths were searched with the potential PET-MAD (PET-MAD-S 1.6, learned from r²SCAN without spin), with D3(BJ) added. From 1 choice of reacting atoms it relaxed 240 poses with the bonds half made, tried to climb from 21 of them to saddles, and drove the bonds from 78 other starts, and found 0 paths. A path, or another reaction altogether, may exist.", "zero_point_terms": "They are harmonic, from the vibrations of 10 atoms at and around the reacting bonds, with all the others held. Each is for r²SCAN+rVV10's own states, and needn't suit a method whose value is between others."}, "known_errors": ["This sort of step hasn't been checked against measurements. Where 17 of our saddles' energies from the gas were set against experiments, mostly for small molecules on silicon and metals, r²SCAN+rVV10 was off by 0.38 eV on average (70% of their mean size), and too low in 16. On the same structures the error was 0.30 eV (55%) in rev-vdW-DF2, 0.28 eV (51%) in RPBE.", "In 94 random steps of this kind, a second search with two to four times the tries found a path more than 0.1 eV lower, or one with no barrier, in 6, where barriers averaged 1.0 eV. Six slower ones hadn't ended, and neither search can find a mechanism that wasn't among its routes.", "On our structures, mostly of non-metals, VASP's single points repeated 133 of r²SCAN+rVV10's barriers to 0.008 eV on average (1% of their mean size), and 159 reaction energies to 0.012 eV (1%). A finer k-mesh moved such values by under 0.01 eV on average (under 1%), and by 0.17 eV at most.", "Energies are electronic ones, extrapolated to no smearing, with no zero-point, thermal or entropy terms and no spin–orbit coupling. They hold for this slab and coverage, and the slab's size wasn't varied for this case."], "doubts": ["Some of these results are doubtful; see the notes after them."], "reacting_bonds": {"where_the_product's_search_began": "the two bonds swap partners", "bonds_to_form": ["B161–Si11", "H162–H159"], "bonds_to_break": ["B161–H162", "Si11–H159"]}, "outcome": "No path for this step was found, so the barrier is unknown. One search ended thus: “The search with the potential found no path.” The product is the lowest that a separate search with the potential found, relaxed by DFT.", "values": [{"quantity": "barrier", "definition": "No path was found.", "eV": null}, {"quantity": "reaction energy", "definition": "The energy of the products apart less that of the reactants apart. It's negative where the step releases energy.", "eV": {"r²SCAN+rVV10": -0.15, "HSE06-D3(BJ)": -0.15, "rev-vdW-DF2": -0.24, "RPBE": 0.03, "ωB97M-V": 0.09}, "agreement": "The slab's 4 methods with dispersion disagree on the sign, and span 0.33 eV, or 220% of r²SCAN+rVV10's value.", "zero_point_term_to_add_eV": {"r²SCAN+rVV10": -0.09}}], "states": {"about": "All of these are r²SCAN+rVV10's, unless a key names another method. An atom's number is its place in the cell, and a bonded neighbour is any atom within about 1.3 times the sum of the covalent radii, which at a saddle can be a mere contact. Stiff vibrations are the harmonic ones above 1300 cm⁻¹, of the atoms around the reacting bonds alone. Bader's charges are left out where their basins were doubtful, and on a slab with covalent bonds between like atoms, where their signs can mislead. Löwdin's are on another scale, and are too positive by the electrons that their orbitals miss, as their mean shows. A slab's gap and edges are those of the whole thin slab at its k-points, surface states and underside included, so they aren't the material's own. Those points omit Γ, so they can overstate even the slab's gap, and serve only to compare states. Where a molecule has no bound empty level, its LUMO is a state of its box. The dipole is the whole cell's, and is positive where its positive end is on top.", "in_order": [{"state": "the surface before the step", "is": "a minimum", "lengths_Å": {"Si11–H159": 1.49}, "stiff_vibrations_per_cm": [2156, 2163], "bonded_neighbours_Å": {"Si11": "H159 1.49, Si27 2.34, Si12 2.40, Ge23 2.38", "H159": "Si11 1.49"}, "loewdin_charges_e": {"Si11": 0.17, "H159": -0.04, "mean of all atoms": 0.04}, "gap_eV": {"r²SCAN+rVV10": 1.97, "HSE06-D3(BJ)": 2.42}, "band_edges_from_the_vacuum_eV": {"r²SCAN+rVV10": {"highest_filled": -5.23, "lowest_empty": -3.26}, "HSE06-D3(BJ)": {"highest_filled": -5.46, "lowest_empty": -3.04}}, "dipole_e_Å": 0.23}, {"state": "the arriving gas", "is": "a molecule of BH₃", "lengths_Å": {"B161–H162": 1.19}, "stiff_vibrations_per_cm": [2560, 2691, 2692], "bonded_neighbours_Å": {"B161": "H163 1.19, H164 1.19, H162 1.19", "H162": "B161 1.19"}, "loewdin_charges_e": {"B161": 0.02, "H162": 0.06, "mean of all atoms": 0.05}, "homo_lumo_gap_eV": {"r²SCAN+rVV10": 6.27, "HSE06-D3(BJ)": 7.17}}, {"state": "the surface after the step", "is": "a minimum", "lengths_Å": {"B161–Si11": 1.92}, "stiff_vibrations_per_cm": [2116, 2478, 2556], "bonded_neighbours_Å": {"Si11": "B161 1.92, Si27 2.32, Ge23 2.36", "B161": "H163 1.20, H164 1.20, Si11 1.92, Si12 2.10"}, "loewdin_charges_e": {"Si11": 0.48, "B161": -0.7, "mean of all atoms": 0.04}, "gap_eV": {"r²SCAN+rVV10": 1.47, "HSE06-D3(BJ)": 1.93}, "band_edges_from_the_vacuum_eV": {"r²SCAN+rVV10": {"highest_filled": -5.38, "lowest_empty": -3.91}, "HSE06-D3(BJ)": {"highest_filled": -5.62, "lowest_empty": -3.69}}, "dipole_e_Å": 0.02, "other_bonds_since_the_reactants": "Si12–B161 formed, and Si11–Si12 parted"}, {"state": "the leaving gas", "is": "a molecule of H₂", "lengths_Å": {"H162–H159": 0.74}, "stiff_vibrations_per_cm": [4428], "bonded_neighbours_Å": {"H159": "H162 0.74", "H162": "H159 0.74"}, "loewdin_charges_e": {"H159": 0.04, "H162": 0.04, "mean of all atoms": 0.04}, "homo_lumo_gap_eV": {"r²SCAN+rVV10": 10.91, "HSE06-D3(BJ)": 11.49}}]}, "structures": {"about": "Positions in Å of the reacting groups and the atoms that hold them, with the vacuum along +z. The slab is periodic in its plane, so two bonded atoms may be printed a cell apart. The minima and saddles are r²SCAN+rVV10's.", "the surface before the step": "Si11 8.45 7.74 15.18; Si12 10.85 7.70 15.14; Ge23 7.80 5.80 13.96; Si27 7.84 9.62 13.92; H159 7.91 7.76 16.57", "the surface after the step": "Si11 8.27 7.74 15.16; Si12 11.25 7.69 15.30; Ge23 7.75 5.78 13.97; Si27 7.80 9.64 13.92; B161 9.58 7.71 16.57; H163 9.69 6.67 17.16; H164 9.74 8.75 17.16"}, "notes_on_the_results": {"doubts": ["By the surface after the step, Si11–Si12 parted too. The equation doesn't show that, and the energies include it."]}, "run_times": ["relaxations with the learned potential PET-MAD and D3(BJ) (160 atoms): 39 s on 8 vCPUs (AMD EPYC).", "search for the step's paths with the learned potential PET-MAD and D3(BJ), 2 runs (164 atoms): 7,447 to 9,684 s each on 16 vCPUs (AMD EPYC, Intel Xeon).", "search for the lowest product with the learned potential PET-MAD and D3(BJ) (164 atoms): 249 s on 16 vCPUs (AMD EPYC).", "r²SCAN+rVV10 relaxation in our DFT code, with the learned potential PET-MAD choosing the steps, 2 runs (160 to 162 atoms): 54 to 127 s each on 16 vCPUs (AMD EPYC, Intel Xeon).", "r²SCAN+rVV10 single point in our DFT code, with a search for lower electronic states, 2 runs (160 to 162 atoms): 99 to 178 s each on 16 vCPUs (AMD EPYC, Intel Xeon).", "r²SCAN+rVV10 relaxation of a molecule in our DFT code, with the learned potential PET-MAD choosing the steps, 2 runs (2 to 4 atoms): 13 to 18 s each on 8 vCPUs (AMD EPYC).", "r²SCAN+rVV10 single point of a molecule in our DFT code, with a search for lower electronic states, 2 runs (2 to 4 atoms): 16 to 20 s each on 8 vCPUs (AMD EPYC).", "rev-vdW-DF2 single point of a molecule in our DFT code, with a search for lower electronic states, 2 runs (2 to 4 atoms): 9 to 17 s each on 8 vCPUs (AMD EPYC, Intel Xeon).", "RPBE single point of a molecule in our DFT code, with a search for lower electronic states, 2 runs (2 to 4 atoms): 6 to 11 s each on 8 vCPUs (AMD EPYC, Intel Xeon).", "HSE06-D3(BJ) single point of a molecule in our DFT code, with a search for lower electronic states, 2 runs (2 to 4 atoms): 12 to 15 s each on 8 vCPUs (AMD EPYC, Intel Xeon).", "ωB97M-V single point of a molecule in our DFT code, with a search for lower electronic states, 2 runs (2 to 4 atoms): 25 to 50 s each on 8 vCPUs (AMD EPYC, Intel Xeon).", "rev-vdW-DF2 single point in our DFT code, with a search for lower electronic states, 2 runs (160 to 162 atoms): 69 to 81 s each on 16 vCPUs (AMD EPYC).", "RPBE single point in our DFT code, with a search for lower electronic states, 2 runs (160 to 162 atoms): 71 to 120 s each on 16 vCPUs (AMD EPYC, Intel Xeon).", "HSE06-D3(BJ) single point in our DFT code, with a search for lower electronic states, 2 runs (160 to 162 atoms): 24 s each on one H200.", "ωB97M-V single point in our DFT code, with a search for lower electronic states, 2 runs (160 to 162 atoms): 76 to 80 s each on one H200.", "r²SCAN+rVV10 force constants by finite differences in our DFT code, 2 runs (160 to 162 atoms): 493 to 873 s each on 16 vCPUs (AMD EPYC).", "r²SCAN+rVV10 force constants by finite differences in our DFT code, 2 runs (2 to 4 atoms): 38 to 39 s each on 8 vCPUs (AMD EPYC, Intel Xeon)."]}